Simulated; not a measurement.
{"formula": "Sr2PdAg2", "space_group": "C2/m", "property": "Bader charges", "method": {"name": "r²SCAN, with Bader's analysis of the density", "program": "our DFT code", "known_error": "In our tests on over 100 crystals, our DFT code's and VASP's mean charges of an element differed by 0.01 e in the median, and by about 0.3 e at most, in perchlorates, where our DFT code's match a calculation with all the electrons."}, "notes": ["Sites are numbered by element in the order of the structure's list, and are given only where an element's atoms differ by 0.05 e or more.", "A Bader charge is not an oxidation state: in a salt it's usually smaller, and in an alloy it also counts how the atoms share the space.", "Our own script averages the atoms' charges, and gives any maximum of the density on a bond between two like atoms of a non-metal or metalloid to those atoms.", "Electrons between the atoms, as in an electride, count as an atom's unless the density has a maximum there."], "structure": {"cell": {"a": 11.273, "b": 4.545, "c": 11.751, "beta": 116.51}, "sites": [["Sr", "4i", 0.0273, 0, 0.3476], ["Sr", "4i", 0.1994, 0, 0.1243], ["Pd", "4i", 0.2804, 0, 0.669], ["Ag", "4i", 0.359, 0, 0.4399], ["Ag", "4i", 0.4844, 0, 0.112]], "relaxed_in": "r²SCAN", "starting_structure": "a calculated one from the Alexandria database"}, "values": {"mean_charges_e": {"Sr": 1.35, "Pd": -1.01, "Ag": -0.84}, "charges_of_unlike_sites_e": {"Ag1": -0.58, "Ag2": -1.1}, "mean_basin_volumes_Å3": {"Sr": 21.2, "Pd": 28.7, "Ag": 31.8}}, "ground_state": {"method": "r²SCAN", "program": "our DFT code", "energy_above_hull_meV_per_atom": 38, "magnetic_order": "none"}, "run_times": {"this_property": ["Our DFT code, r²SCAN single point with Bader charges (10 atoms, 384 k-points): 18 s on 16 vCPUs (AMD EPYC)."]}}